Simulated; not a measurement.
{"formula": "YScNi2Sb2", "space_group": "Pm", "property": "relaxed structure and formation energy", "method": {"name": "r²SCAN", "program": "dft", "known_error": "On compounds other than oxides and halides in our tests, it missed measured formation enthalpies by 0.06 eV per atom and volumes by 1.6% on average. Its competing phases and elements may have used any of our builds. Put on one zero, their energies agreed within 0.13 meV per atom in nine of ten, but about one magnetic run in fifty ended in another state."}, "notes": ["A learned potential took the relaxation's first steps, and DFT finished it. No distortion of lower symmetry was looked for, except any that an order of spins or orbitals brings, so the crystal may be unstable against one.", "The values with spin–orbit coupling rest on a further run, with no atom moved. All the others leave it out.", "The hull is built from a list of measured and predicted phases of these elements, in the same method. Most of those were relaxed by a learned potential and then loosely by DFT, which in a few left the potential's cell as it was.", "In our tests the cohesive energies of 22 transition metals missed by 0.4 eV per atom on average, and a compound carries its elements' errors in proportion.", "A label such as Y1 counts that element's sites, in the structure's order.", "Our list of phases has no other structure of this formula, so none was compared."], "caution": "Some of these results are doubtful; see the notes after them.", "structure": {"cell": {"a": 8.79, "b": 4.386, "c": 13.163, "beta": 109.38}, "sites": [["Y", "1a", 0, 0, 0], ["Y", "1a", 0.2495, 0, 0.5001], ["Y", "1a", 0.5016, 0, 0.002], ["Y", "1b", 0.125, 0.5, 0.7493], ["Sc", "1a", 0.7471, 0, 0.4981], ["Sc", "1b", 0.376, 0.5, 0.2518], ["Sc", "1b", 0.6249, 0.5, 0.7484], ["Sc", "1b", 0.8739, 0.5, 0.2503], ["Ni", "1a", 0.1882, 0, 0.8755], ["Ni", "1a", 0.4413, 0, 0.3727], ["Ni", "1a", 0.6859, 0, 0.8692], ["Ni", "1a", 0.9296, 0, 0.3724], ["Ni", "1b", 0.0656, 0.5, 0.1328], ["Ni", "1b", 0.3236, 0.5, 0.628], ["Ni", "1b", 0.567, 0.5, 0.1334], ["Ni", "1b", 0.8043, 0.5, 0.6202], ["Sb", "1a", 0.125, 0, 0.2515], ["Sb", "1a", 0.382, 0, 0.7503], ["Sb", "1a", 0.6264, 0, 0.2535], ["Sb", "1a", 0.8661, 0, 0.7445], ["Sb", "1b", 0.2527, 0.5, 0.0053], ["Sb", "1b", 0.5043, 0.5, 0.498], ["Sb", "1b", 0.7506, 0.5, 0.0002], ["Sb", "1b", 0.9899, 0.5, 0.4959]], "relaxed_in": "r²SCAN", "before_relaxation": {"source": "a calculated one from the Open Quantum Materials Database", "space_group": "Pm", "cell": {"a": 8.833, "b": 4.408, "c": 13.23, "beta": 109.39}, "sites": [["Y", "1a", 0, 0, 0], ["Y", "1a", 0.2502, 0, 0.4996], ["Y", "1a", 0.5015, 0, 0.0017], ["Y", "1b", 0.1248, 0.5, 0.7491], ["Sc", "1a", 0.7483, 0, 0.4985], ["Sc", "1b", 0.3769, 0.5, 0.2516], ["Sc", "1b", 0.6249, 0.5, 0.7486], ["Sc", "1b", 0.8747, 0.5, 0.2502], ["Ni", "1a", 0.1879, 0, 0.8752], ["Ni", "1a", 0.4425, 0, 0.3725], ["Ni", "1a", 0.6857, 0, 0.8692], ["Ni", "1a", 0.9303, 0, 0.3722], ["Ni", "1b", 0.0662, 0.5, 0.1327], ["Ni", "1b", 0.3232, 0.5, 0.6276], ["Ni", "1b", 0.5675, 0.5, 0.1332], ["Ni", "1b", 0.8047, 0.5, 0.6207], ["Sb", "1a", 0.1259, 0, 0.2514], ["Sb", "1a", 0.3815, 0, 0.75], ["Sb", "1a", 0.6271, 0, 0.2532], ["Sb", "1a", 0.8664, 0, 0.7448], ["Sb", "1b", 0.2528, 0.5, 0.0051], ["Sb", "1b", 0.505, 0.5, 0.4979], ["Sb", "1b", 0.7507, 0.5, 0.0002], ["Sb", "1b", 0.9909, 0.5, 0.496]]}}, "values": {"formation_energy_eV_per_atom": -0.975, "energy_above_hull_meV_per_atom": 14, "cohesive_energy_eV_per_atom": 4.73, "band_gap_eV": 0.36, "gap_is_direct": true, "least_direct_gap_eV": 0.36, "density_g_per_cm3": 6.86, "volume_Å3_per_atom": 19.95, "magnetic_order": "none", "formation_energy_with_spin_orbit_eV_per_atom": -0.972, "band_gap_with_spin_orbit_eV": 0.32, "least_direct_gap_with_spin_orbit_eV": 0.32, "dimensions_of_bonding": 3, "is_polar": true, "nearest_neighbours_Å": {"Ni–Sb": 2.59, "Sc–Ni": 2.6, "Y–Ni": 2.69}, "neighbours": {"Y1, Y2, Y3 and Y4": "4 Ni at 2.69 to 2.77 Å and 6 Sb at 3.09 to 3.18 Å", "Sc1, Sc2, Sc3 and Sc4": "4 Ni at 2.60 to 2.67 Å and 6 Sb at 3.04 to 3.13 Å", "Ni1": "4 Y (1 at 2.69 and 3 at 2.70 Å) and 4 Sb (2 at 2.72, 1 at 2.73 and 1 at 2.78 Å)", "Ni2, Ni4 and Ni8": "4 Sb at 2.59 to 2.71 Å, 3 Sc at 2.65 to 2.67 Å and 1 Y at 2.74 to 2.77 Å", "Ni3, Ni5 and Ni7": "4 Sb at 2.61 to 2.75 Å, 2 Sc at 2.63 to 2.66 Å and 2 Y at 2.73 to 2.75 Å", "Ni6": "1 Sc at 2.60 Å, 4 Sb (2 at 2.67, 1 at 2.69 and 1 at 2.87 Å) and 3 Y (2 at 2.71 and 1 at 2.73 Å)", "Sb1 and Sb6": "4 Ni at 2.59 to 2.71 Å, 2 Y at 3.09 to 3.14 Å and 4 Sc at 3.06 to 3.11 Å", "Sb2": "4 Ni (1 at 2.61, 2 at 2.67 and 1 at 2.73 Å), 2 Sc at 3.07 Å and 4 Y (1 at 3.11, 1 at 3.13 and 2 at 3.15 Å)", "Sb3": "4 Ni (1 at 2.60, 1 at 2.61 and 2 at 2.65 Å), 5 Sc (1 at 3.04 and 4 at 3.10 Å) and 1 Y at 3.12 Å", "Sb4": "4 Ni (1 at 2.63, 2 at 2.68 and 1 at 2.78 Å), 3 Sc at 3.06 Å and 3 Y (2 at 3.15 and 1 at 3.17 Å)", "Sb5": "4 Ni (1 at 2.71 and 3 at 2.72 Å), 1 Sc at 3.06 Å and 5 Y (4 at 3.11 and 1 at 3.18 Å)", "Sb7": "4 Ni (2 at 2.73, 1 at 2.74 and 1 at 2.75 Å), 4 Y at 3.10 Å and 2 Sc at 3.11 and 3.13 Å", "Sb8": "4 Ni (1 at 2.67, 2 at 2.68 and 1 at 2.87 Å), 3 Sc (1 at 3.05 and 2 at 3.07 Å) and 3 Y at 3.15 Å"}, "lowest_mixture_of_other_formulas": [{"formula": "ScNiSb", "space_group": "F-43m", "share_of_atoms": 0.5, "formation_energy_eV_per_atom": -0.986, "structure_is_from": "the Materials Project"}, {"formula": "YNiSb", "space_group": "F-43m", "share_of_atoms": 0.5, "formation_energy_eV_per_atom": -0.99, "structure_is_from": "the Materials Project"}], "energy_above_that_mixture_meV_per_atom": 14}, "notes_on_the_results": {"notes": ["With a gap as narrow as this crystal's, r²SCAN can put the wrong valley lowest, as it does in Ge.", "The formation energy is relative to hcp Y (ferromagnetic in r²SCAN, unlike the real metal; the moments lower that metal by about 40 meV per Y atom), hcp Sc (ferromagnetic in r²SCAN, unlike the real metal; the moments lower that metal by about 40 meV per Sc atom), ferromagnetic fcc Ni and rhombohedral Sb.", "No moments survive from a start with parallel spins.", "The band gap is direct, at Γ.", "Spin–orbit coupling changes the gap by at most a third, and on average narrows the direct gaps by under a third of the least one, so the bands are taken not to be inverted by it. Its band edges weren't searched for again with spin–orbit coupling, so its gap with that may be too wide.", "Without spin–orbit coupling, a narrow gap in r²SCAN of a compound of Sb, Te, Hg or Tl can be too wide as well as too narrow."]}, "run_times": {"relaxation_and_ground_state": ["The learned potential PET-OMat, first guess at the structure, which DFT may not use (24 atoms): 8 s on 4 vCPUs (AMD EPYC).", "r²SCAN single point, 3 runs (24 atoms): from 23 s (24 k-points, light settings) to 59 s (18 k-points, spin-polarised) on 4 vCPUs (AMD EPYC), summing to 2.0 min.", "r²SCAN single point, 3 runs (24 atoms): from 18 s (24 k-points, spin-polarised, light settings) to 36 s (96 k-points) on 16 vCPUs (AMD EPYC), summing to 81 s.", "r²SCAN relaxation (24 atoms, 48 k-points, 4 steps): 32 s on 16 vCPUs (AMD EPYC).", "r²SCAN single point with band energies, 2 runs (24 atoms, 48 k-points): 23 s (bands at 16 k-points) and 47 s (bands at 99 k-points) on 16 vCPUs (AMD EPYC).", "r²SCAN+SOC single point with band energies (24 atoms, 24 k-points, bands at 12 k-points): 75 s on 16 vCPUs (AMD EPYC).", "Together these used 77 vCPU-minutes."]}}